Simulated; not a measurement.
{"formula": "BaNiScS3", "space_group": "P-1", "property": "electric field gradients and quadrupole couplings", "method": {"name": "r²SCAN", "program": "our DFT code", "known_error": "In our tests on 74 crystals, none a known magnet or with a U, 83 quadrupole couplings lay typically 10% from the measured ones, but small ones can be far off, and in four salts with nearly degenerate d orbitals Fe's Mössbauer splittings were mostly 1.6 to 3 times too large."}, "notes": ["The gradients are for atoms at rest. Vzz is the tensor's principal value of largest size. A coupling is the size of eQVzz/h, for the isotope's tabulated quadrupole moment Q (Stone, IAEA, INDC(NDS)-0833, 2021). A site's number counts its element's sites in the structure's order.", "The gradient at Ni is less sure than the known error says. In our repeats of gradients over 0.3 × 10²¹ V/m² that passed our other checks, our DFT code's and VASP's sizes differed by over a quarter at 17 of 48 sites of Ni and 12 of 44 of Ir, against 4% of all others.", "The gradients are those of the magnetic state, whose order, uneven filling of the orbitals or slight distortion can give a site a gradient or an asymmetry that the structure's symmetry forbids. Where it makes a site's atoms differ, the largest is given. An NQR line leaves out the hyperfine field of that order, which would split it.", "The remaining notes are on the crystal's structure and ground state.", "r²SCAN's large moments can open a gap in a chalcogenide or pnictide of Fe, Co or Ni that is really a metal, as FeSe is, though a real gap may also be over twice as wide.", "r²SCAN can choose the wrong magnetic order, or give one to a crystal that really has none."], "values": {"sites": {"Ba": {"Vzz_1e21_V_per_m2": -8.05, "asymmetry": 0.15, "isotope": "137Ba", "quadrupole_coupling_size_MHz": 45.9, "highest_NQR_line_MHz": 23.0}, "Ni": {"Vzz_1e21_V_per_m2": 5.28, "asymmetry": 0.34, "isotope": "61Ni", "quadrupole_coupling_size_MHz": 20.7, "highest_NQR_line_MHz": 10.5}, "Sc": {"Vzz_1e21_V_per_m2": -1.14, "asymmetry": 0.79, "Vzz_axis": "towards a neighbouring S", "isotope": "45Sc", "quadrupole_coupling_size_MHz": 6.04, "highest_NQR_line_MHz": 1.21}, "S1": {"Vzz_1e21_V_per_m2": -1.01, "asymmetry": 0.24, "isotope": "33S", "quadrupole_coupling_size_MHz": 1.69, "highest_NQR_line_MHz": 0.852}, "S2": {"Vzz_1e21_V_per_m2": 3.23, "asymmetry": 0.35, "isotope": "33S", "quadrupole_coupling_size_MHz": 5.41, "highest_NQR_line_MHz": 2.76}, "S3": {"Vzz_1e21_V_per_m2": -5.26, "asymmetry": 0.62, "isotope": "33S", "quadrupole_coupling_size_MHz": 8.82, "highest_NQR_line_MHz": 4.69}}}, "structure": {"cell": {"a": 3.848, "b": 8.292, "c": 8.741, "alpha": 72.05, "beta": 89.72, "gamma": 89.7}, "sites": [["Ba", "2i", 0.2445, 0.2939, 0.2455], ["Ni", "2i", 0.2171, 0.422, 0.5843], ["Sc", "2i", 0.2471, 0.8236, 0.1563], ["S", "2i", 0.2519, 0.9611, 0.8438], ["S", "2i", 0.2532, 0.3829, 0.8598], ["S", "2i", 0.2661, 0.7144, 0.4628]], "relaxed_in": "r²SCAN", "starting_structure": "a calculated one from the Alexandria database"}, "ground_state": {"method": "r²SCAN", "program": "our DFT code", "energy_above_hull_meV_per_atom": 31, "magnetic_order": "antiferromagnetic"}, "notes_on_the_results": {"notes": ["The remaining notes are on the crystal's structure and ground state.", "The crystal's relaxation began in space group P2_1/m with 12 atoms in the primitive cell, and didn't keep that symmetry.", "Against the structure on which the magnetic orders were first compared, the lowest one's relaxation shifts atoms by up to 0.13 Å."]}, "run_times": {"this_property": ["Our DFT code, r²SCAN single point with electric field gradients (24 atoms, 80 k-points, spin-polarised): 57 s on 16 vCPUs (AMD EPYC)."]}}